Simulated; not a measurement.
{"material": "monolayer WS₂ on Zn(0001)", "family": "contacts to monolayer semiconductors", "design": {"channel": "WS2", "contact": "Zn", "face": null}, "system": "monolayer WS₂ on Zn(0001)", "channel": "WS₂", "contact": "Zn", "contact_structure": "hcp", "contact_face": "(0001)", "method": "One unstrained sheet on a slab of the contact, relaxed in r²SCAN+rVV10 by our DFT code, with 0.1 eV of Gaussian smearing, from a structure that the learned potential PET-MAD had chosen and relaxed. The free sheet's HSE06 band edges, with spin–orbit shifts from r²SCAN in VASP, are placed by the electrostatic potential at the sheet's innermost atoms. The values are the cells' weighted mean.", "check_against_measurements": {"summary": "Against published spectra of 18 monolayers on clean conductors (such as those of Bruix et al.), hole barriers were 0.20 eV off (root mean square, and 0.64 at worst), and the change from one channel to another 0.13 eV off, while three monolayer transistors' electron barriers (Xing et al. and Liu et al.) were 0.16 to 0.63 eV under the calculated ones. The change from one contact to another is much less sure: in those spectra it was 0.23 eV off, no better than predicting no change (0.20), and in devices, mostly of thicker flakes that were calculated as one sheet, it was 0.34 eV off against 0.42, a gain that rests on one laboratory's series, with only 5 of 14 large calculated changes measured at half their size or more. One more measured contact gave no result, as its relaxation didn't settle. A later comparison, with one spectrum each of MoSSe, WSSe, PtTe₂, phosphorene, arsenene and PbI₂ (such as that of Sakano et al.), was worse: their hole barriers were 0.38 eV off (0.73 for phosphorene), and a change of channel 0.41 eV, against 0.73 for predicting none. Beyond those, only the dichalcogenides of Mo and W, PtSe₂, InSe and GaSe were compared. The other properties, the metallic compounds and most of the other contacts weren't.", "properties": {"electron barrier": {"bar": "missed, with an error of 0.23 eV in a change of contact in spectra, against 0.20 for predicting no change, though it met the bar in devices and, over all the spectra, for a change of channel", "least_change_taken_as_resolved": "0.45 eV"}, "hole barrier": {"bar": "missed, with an error of 0.23 eV in a change of contact in spectra, against 0.20 for predicting no change, though it met the bar in devices and, over all the spectra, for a change of channel", "least_change_taken_as_resolved": "0.45 eV"}}, "failed": {"a barrier's change between two contacts, against spectra": "an error in a change of 0.23 eV, against a bar of 0.40 and 0.20 for predicting no change, though it beat that against devices"}}, "limits": "This is an ideal, clean and static contact to an undoped sheet, unlike a metal that is evaporated straight onto one. The free sheet's edges are moved rigidly, which leaves out the contact's screening of the gap and the mixing of their states. Barriers read from transistors can be far lower. Only Fe, Co and Ni have spin, and no charge density wave is looked for. The sheet can shift one thin slab's work function by up to about 0.3 eV.", "definitions": "The electron barrier is the sheet's conduction edge less the Fermi level, and the hole barrier the Fermi level less its valence edge. The spacing is between the two facing planes of atoms. The work of separation parts the two without letting either relax.", "free_sheet": {"lattice_A": [3.17, 3.17], "ionisation_energy_eV": 5.89, "electron_affinity_eV": 3.823}, "values": {"electron_barrier_eV": 0.624, "hole_barrier_eV": 1.442, "work_function_of_slab_underside_eV": 4.362, "vacuum_level_change_on_adding_sheet_eV": 0.107, "rigid_work_of_separation_J_per_m2": 0.405, "spacing_between_outer_planes_A": 3.241}, "cells": [{"contact_thickness": "4 planes", "contact_strains": [0.0098, 0.0098], "area_A2": 78.3, "weight": 0.5, "values": {"electron_barrier_eV": 0.631, "hole_barrier_eV": 1.435, "work_function_of_slab_underside_eV": 4.365, "vacuum_level_change_on_adding_sheet_eV": 0.113, "rigid_work_of_separation_J_per_m2": 0.406, "spacing_between_outer_planes_A": 3.23}, "largest_force_eV_per_A": 0.01, "structure_from_learned_potential": {"cell_A": [[9.509, 0.0, 0.0], [-4.754, 8.235, 0.0], [0.0, 0.0, 27.484]], "symbols": ["W", "S", "S", "W", "S", "S", "W", "S", "S", "W", "S", "S", "W", "S", "S", "W", "S", "S", "W", "S", "S", "W", "S", "S", "W", "S", "S", "Zn", "Zn", "Zn", "Zn", "Zn", "Zn", "Zn", "Zn", "Zn", "Zn", "Zn", "Zn", "Zn", "Zn", "Zn", "Zn", "Zn", "Zn", "Zn", "Zn", "Zn", "Zn", "Zn", "Zn", "Zn", "Zn", "Zn", "Zn", "Zn", "Zn", "Zn", "Zn", "Zn", "Zn", "Zn", "Zn", "Zn", "Zn", "Zn", "Zn", "Zn", "Zn", "Zn", "Zn", "Zn", "Zn", "Zn", "Zn", "Zn", "Zn", "Zn", "Zn"], "positions_A": [[0.31, 0.105, 18.912], [0.311, 1.935, 20.479], [0.318, 1.937, 17.351], [-1.274, 2.846, 18.912], [-1.276, 4.679, 20.478], [-1.274, 4.672, 17.35], [-2.863, 5.593, 18.911], [-2.863, 7.423, 20.481], [-2.86, 7.422, 17.353], [3.476, 0.104, 18.917], [3.477, 1.936, 20.484], [3.482, 1.936, 17.356], [1.896, 2.852, 18.913], [1.893, 4.683, 20.479], [1.893, 4.687, 17.352], [0.308, 5.596, 18.912], [0.308, 7.423, 20.482], [0.303, 7.425, 17.354], [6.648, 0.104, 18.915], [6.651, 1.934, 20.483], [6.652, 1.93, 17.355], [5.064, 2.849, 18.918], [5.063, 4.681, 20.482], [5.064, 4.675, 17.354], [3.48, 5.597, 18.913], [3.48, 7.426, 20.48], [3.479, 7.426, 17.354], [-0.006, 0.001, 14.159], [2.551, 0.635, 14.159], [0.708, 2.525, 14.374], [-1.109, 4.448, 14.552], [-2.922, 6.341, 14.216], [5.116, 1.266, 14.15], [3.279, 3.166, 14.166], [1.469, 5.05, 14.427], [-0.355, 6.959, 14.263], [7.671, 1.913, 14.214], [5.855, 3.815, 14.188], [4.018, 5.703, 14.172], [2.197, 7.594, 14.186], [-0.366, 1.478, 11.767], [2.194, 2.112, 11.767], [0.366, 4.012, 11.767], [-1.463, 5.912, 11.767], [-3.292, 7.812, 11.767], [4.754, 2.745, 11.767], [2.926, 4.645, 11.767], [1.097, 6.546, 11.767], [4.023, 0.211, 11.767], [7.314, 3.378, 11.767], [5.486, 5.279, 11.767], [3.657, 7.179, 11.767], [6.583, 0.845, 11.767], [0.0, 0.0, 9.403], [2.56, 0.633, 9.403], [0.731, 2.534, 9.403], [-1.097, 4.434, 9.403], [-2.926, 6.334, 9.403], [5.12, 1.267, 9.403], [3.292, 3.167, 9.403], [1.463, 5.068, 9.403], [-0.366, 6.968, 9.403], [7.68, 1.9, 9.403], [5.852, 3.801, 9.403], [4.023, 5.701, 9.403], [2.194, 7.601, 9.403], [-0.366, 1.478, 7.0], [2.194, 2.112, 7.0], [0.366, 4.012, 7.0], [-1.463, 5.912, 7.0], [-3.292, 7.812, 7.0], [4.754, 2.745, 7.0], [2.926, 4.645, 7.0], [1.097, 6.546, 7.0], [4.023, 0.211, 7.0], [7.314, 3.378, 7.0], [5.486, 5.279, 7.0], [3.657, 7.179, 7.0], [6.583, 0.845, 7.0]]}, "structure_after_dft": {"cell_A": [[9.509, 0.0, 0.0], [-4.754, 8.235, 0.0], [0.0, 0.0, 27.484]], "symbols": ["W", "S", "S", "W", "S", "S", "W", "S", "S", "W", "S", "S", "W", "S", "S", "W", "S", "S", "W", "S", "S", "W", "S", "S", "W", "S", "S", "Zn", "Zn", "Zn", "Zn", "Zn", "Zn", "Zn", "Zn", "Zn", "Zn", "Zn", "Zn", "Zn", "Zn", "Zn", "Zn", "Zn", "Zn", "Zn", "Zn", "Zn", "Zn", "Zn", "Zn", "Zn", "Zn", "Zn", "Zn", "Zn", "Zn", "Zn", "Zn", "Zn", "Zn", "Zn", "Zn", "Zn", "Zn", "Zn", "Zn", "Zn", "Zn", "Zn", "Zn", "Zn", "Zn", "Zn", "Zn", "Zn", "Zn", "Zn", "Zn"], "positions_A": [[0.312, 0.106, 18.949], [0.313, 1.935, 20.515], [0.315, 1.94, 17.384], [-1.272, 2.85, 18.952], [-1.274, 4.68, 20.515], [-1.272, 4.678, 17.385], [-2.858, 5.594, 18.95], [-2.86, 7.425, 20.514], [-2.858, 7.424, 17.384], [3.479, 0.106, 18.952], [3.481, 1.936, 20.516], [3.481, 1.938, 17.386], [1.897, 2.853, 18.952], [1.896, 4.683, 20.515], [1.893, 4.684, 17.385], [0.31, 5.596, 18.952], [0.31, 7.426, 20.516], [0.307, 7.425, 17.386], [6.649, 0.106, 18.951], [6.651, 1.935, 20.516], [6.652, 1.935, 17.386], [5.066, 2.85, 18.953], [5.065, 4.681, 20.515], [5.066, 4.678, 17.385], [3.481, 5.597, 18.95], [3.481, 7.426, 20.514], [3.479, 7.427, 17.384], [-0.0, -0.0, 14.099], [2.558, 0.633, 14.122], [0.727, 2.531, 14.204], [-1.099, 4.436, 14.275], [-2.925, 6.335, 14.135], [5.12, 1.265, 14.125], [3.289, 3.166, 14.137], [1.464, 5.063, 14.217], [-0.364, 6.964, 14.179], [7.68, 1.902, 14.147], [5.852, 3.803, 14.141], [4.022, 5.701, 14.107], [2.195, 7.599, 14.124], [-0.366, 1.478, 11.744], [2.194, 2.112, 11.744], [0.366, 4.012, 11.744], [-1.463, 5.912, 11.744], [-3.292, 7.812, 11.744], [4.754, 2.745, 11.744], [2.926, 4.645, 11.744], [1.097, 6.546, 11.744], [4.023, 0.211, 11.744], [7.314, 3.378, 11.744], [5.486, 5.279, 11.744], [3.657, 7.179, 11.744], [6.583, 0.845, 11.744], [0.0, 0.0, 9.417], [2.56, 0.633, 9.417], [0.731, 2.534, 9.417], [-1.097, 4.434, 9.417], [-2.926, 6.334, 9.417], [5.12, 1.267, 9.417], [3.292, 3.167, 9.417], [1.463, 5.068, 9.417], [-0.366, 6.968, 9.417], [7.68, 1.9, 9.417], [5.852, 3.801, 9.417], [4.023, 5.701, 9.417], [2.194, 7.601, 9.417], [-0.366, 1.478, 7.03], [2.194, 2.112, 7.03], [0.366, 4.012, 7.03], [-1.463, 5.912, 7.03], [-3.292, 7.812, 7.03], [4.754, 2.745, 7.03], [2.926, 4.645, 7.03], [1.097, 6.546, 7.03], [4.023, 0.211, 7.03], [7.314, 3.378, 7.03], [5.486, 5.279, 7.03], [3.657, 7.179, 7.03], [6.583, 0.845, 7.03]]}}, {"contact_thickness": "5 planes", "contact_strains": [0.0098, 0.0098], "area_A2": 78.3, "weight": 0.5, "values": {"electron_barrier_eV": 0.617, "hole_barrier_eV": 1.45, "work_function_of_slab_underside_eV": 4.359, "vacuum_level_change_on_adding_sheet_eV": 0.102, "rigid_work_of_separation_J_per_m2": 0.404, "spacing_between_outer_planes_A": 3.253}, "largest_force_eV_per_A": 0.019, "structure_from_learned_potential": {"cell_A": [[9.509, 0.0, 0.0], [-4.754, 8.235, 0.0], [0.0, 0.0, 29.796]], "symbols": ["W", "S", "S", "W", "S", "S", "W", "S", "S", "W", "S", "S", "W", "S", "S", "W", "S", "S", "W", "S", "S", "W", "S", "S", "W", "S", "S", "Zn", "Zn", "Zn", "Zn", "Zn", "Zn", "Zn", "Zn", "Zn", "Zn", "Zn", "Zn", "Zn", "Zn", "Zn", "Zn", "Zn", "Zn", "Zn", "Zn", "Zn", "Zn", "Zn", "Zn", "Zn", "Zn", "Zn", "Zn", "Zn", "Zn", "Zn", "Zn", "Zn", "Zn", "Zn", "Zn", "Zn", "Zn", "Zn", "Zn", "Zn", "Zn", "Zn", "Zn", "Zn", "Zn", "Zn", "Zn", "Zn", "Zn", "Zn", "Zn", "Zn", "Zn", "Zn", "Zn", "Zn", "Zn", "Zn", "Zn", "Zn", "Zn", "Zn", "Zn", "Zn"], "positions_A": [[6.125, 1.455, 21.225], [6.123, 3.286, 22.791], [6.126, 3.291, 19.663], [4.539, 4.199, 21.223], [4.538, 6.028, 22.792], [4.53, 6.028, 19.664], [2.951, 6.943, 21.227], [2.952, 8.774, 22.796], [2.956, 8.774, 19.668], [9.294, 1.453, 21.23], [9.294, 3.285, 22.794], [9.295, 3.279, 19.666], [7.71, 4.201, 21.225], [7.708, 6.03, 22.793], [7.708, 6.03, 19.665], [6.123, 6.943, 21.225], [6.126, 8.772, 22.794], [6.124, 8.771, 19.667], [12.465, 1.45, 21.225], [12.464, 3.283, 22.79], [12.468, 3.277, 19.663], [10.877, 4.197, 21.224], [10.876, 6.027, 22.793], [10.876, 6.024, 19.666], [9.293, 6.943, 21.225], [9.294, 8.774, 22.793], [9.3, 8.774, 19.664], [-0.002, -0.004, 16.476], [2.554, 0.643, 16.516], [0.732, 2.546, 16.502], [-1.103, 4.437, 16.502], [-2.924, 6.325, 16.523], [5.096, 1.267, 16.59], [3.269, 3.178, 16.875], [1.468, 5.082, 16.579], [-0.37, 6.969, 16.475], [7.668, 1.902, 16.478], [5.846, 3.783, 16.754], [4.037, 5.704, 16.752], [2.192, 7.602, 16.487], [-0.366, 1.478, 14.09], [2.194, 2.112, 14.09], [0.366, 4.012, 14.09], [-1.463, 5.912, 14.09], [-3.292, 7.812, 14.09], [4.754, 2.745, 14.09], [2.926, 4.645, 14.09], [1.097, 6.546, 14.09], [4.023, 0.211, 14.09], [7.314, 3.378, 14.09], [5.486, 5.279, 14.09], [3.657, 7.179, 14.09], [6.583, 0.845, 14.09], [0.0, 0.0, 11.735], [2.56, 0.633, 11.735], [0.731, 2.534, 11.735], [-1.097, 4.434, 11.735], [-2.926, 6.334, 11.735], [5.12, 1.267, 11.735], [3.292, 3.167, 11.735], [1.463, 5.068, 11.735], [-0.366, 6.968, 11.735], [7.68, 1.9, 11.735], [5.852, 3.801, 11.735], [4.023, 5.701, 11.735], [2.194, 7.601, 11.735], [-0.366, 1.478, 9.4], [2.194, 2.112, 9.4], [0.366, 4.012, 9.4], [-1.463, 5.912, 9.4], [-3.292, 7.812, 9.4], [4.754, 2.745, 9.4], [2.926, 4.645, 9.4], [1.097, 6.546, 9.4], [4.023, 0.211, 9.4], [7.314, 3.378, 9.4], [5.486, 5.279, 9.4], [3.657, 7.179, 9.4], [6.583, 0.845, 9.4], [0.0, 0.0, 7.0], [2.56, 0.633, 7.0], [0.731, 2.534, 7.0], [-1.097, 4.434, 7.0], [-2.926, 6.334, 7.0], [5.12, 1.267, 7.0], [3.292, 3.167, 7.0], [1.463, 5.068, 7.0], [-0.366, 6.968, 7.0], [7.68, 1.9, 7.0], [5.852, 3.801, 7.0], [4.023, 5.701, 7.0], [2.194, 7.601, 7.0]]}, "structure_after_dft": {"cell_A": [[9.509, 0.0, 0.0], [-4.754, 8.235, 0.0], [0.0, 0.0, 29.796]], "symbols": ["W", "S", "S", "W", "S", "S", "W", "S", "S", "W", "S", "S", "W", "S", "S", "W", "S", "S", "W", "S", "S", "W", "S", "S", "W", "S", "S", "Zn", "Zn", "Zn", "Zn", "Zn", "Zn", "Zn", "Zn", "Zn", "Zn", "Zn", "Zn", "Zn", "Zn", "Zn", "Zn", "Zn", "Zn", "Zn", "Zn", "Zn", "Zn", "Zn", "Zn", "Zn", "Zn", "Zn", "Zn", "Zn", "Zn", "Zn", "Zn", "Zn", "Zn", "Zn", "Zn", "Zn", "Zn", "Zn", "Zn", "Zn", "Zn", "Zn", "Zn", "Zn", "Zn", "Zn", "Zn", "Zn", "Zn", "Zn", "Zn", "Zn", "Zn", "Zn", "Zn", "Zn", "Zn", "Zn", "Zn", "Zn", "Zn", "Zn", "Zn", "Zn"], "positions_A": [[6.128, 1.457, 21.199], [6.128, 3.287, 22.762], [6.126, 3.289, 19.633], [4.542, 4.2, 21.199], [4.541, 6.031, 22.762], [4.538, 6.029, 19.632], [2.956, 6.945, 21.199], [2.957, 8.775, 22.762], [2.957, 8.776, 19.633], [9.297, 1.455, 21.2], [9.297, 3.285, 22.762], [9.297, 3.283, 19.632], [7.712, 4.201, 21.198], [7.712, 6.031, 22.76], [7.709, 6.031, 19.632], [6.125, 6.945, 21.198], [6.128, 8.774, 22.762], [6.126, 8.775, 19.633], [12.467, 1.455, 21.198], [12.466, 3.284, 22.762], [12.468, 3.283, 19.632], [10.882, 4.199, 21.198], [10.879, 6.029, 22.761], [10.882, 6.028, 19.632], [9.296, 6.945, 21.196], [9.298, 8.774, 22.761], [9.299, 8.778, 19.632], [-0.001, -0.002, 16.362], [2.558, 0.632, 16.365], [0.73, 2.534, 16.373], [-1.098, 4.434, 16.355], [-2.924, 6.332, 16.364], [5.115, 1.262, 16.398], [3.288, 3.167, 16.45], [1.462, 5.068, 16.37], [-0.367, 6.966, 16.339], [7.678, 1.899, 16.365], [5.85, 3.798, 16.417], [4.023, 5.7, 16.418], [2.191, 7.601, 16.362], [-0.366, 1.478, 14.02], [2.194, 2.112, 14.02], [0.366, 4.012, 14.02], [-1.463, 5.912, 14.02], [-3.292, 7.812, 14.02], [4.754, 2.745, 14.02], [2.926, 4.645, 14.02], [1.097, 6.546, 14.02], [4.023, 0.211, 14.02], [7.314, 3.378, 14.02], [5.486, 5.279, 14.02], [3.657, 7.179, 14.02], [6.583, 0.845, 14.02], [0.0, 0.0, 11.766], [2.56, 0.633, 11.766], [0.731, 2.534, 11.766], [-1.097, 4.434, 11.766], [-2.926, 6.334, 11.766], [5.12, 1.267, 11.766], [3.292, 3.167, 11.766], [1.463, 5.068, 11.766], [-0.366, 6.968, 11.766], [7.68, 1.9, 11.766], [5.852, 3.801, 11.766], [4.023, 5.701, 11.766], [2.194, 7.601, 11.766], [-0.366, 1.478, 9.518], [2.194, 2.112, 9.518], [0.366, 4.012, 9.518], [-1.463, 5.912, 9.518], [-3.292, 7.812, 9.518], [4.754, 2.745, 9.518], [2.926, 4.645, 9.518], [1.097, 6.546, 9.518], [4.023, 0.211, 9.518], [7.314, 3.378, 9.518], [5.486, 5.279, 9.518], [3.657, 7.179, 9.518], [6.583, 0.845, 9.518], [0.0, 0.0, 7.182], [2.56, 0.633, 7.182], [0.731, 2.534, 7.182], [-1.097, 4.434, 7.182], [-2.926, 6.334, 7.182], [5.12, 1.267, 7.182], [3.292, 3.167, 7.182], [1.463, 5.068, 7.182], [-0.366, 6.968, 7.182], [7.68, 1.9, 7.182], [5.852, 3.801, 7.182], [4.023, 5.701, 7.182], [2.194, 7.601, 7.182]]}}], "run_times": ["starting structure from the learned potential PET-MAD, 2 runs (79 to 92 atoms): 50 to 62 s each on 16 vCPUs (AMD EPYC).", "r²SCAN+rVV10 relaxation in our DFT code, 2 runs (79 to 92 atoms): 290 to 687 s each on 16 vCPUs (AMD EPYC).", "r²SCAN+rVV10 single point in our DFT code, 2 runs (79 to 92 atoms): 92 to 221 s each on 60 vCPUs (AMD EPYC).", "r²SCAN+rVV10 single points on the whole and its two parts in our DFT code, 2 runs (79 to 92 atoms): 210 to 238 s each on 16 vCPUs (AMD EPYC, Intel Xeon)."]}